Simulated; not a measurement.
{"formula": "MgWO3(TeO3)", "space_group": "R3", "property": "electric field gradients and quadrupole couplings", "method": {"name": "r²SCAN+rVV10", "program": "dft", "known_error": "In our tests on 74 crystals, 83 quadrupole couplings of various elements lay typically 10% from the measured ones, and within 25% four times in five, though small ones can be far off."}, "notes": ["The gradients are for atoms at rest. Vzz is the tensor's principal value of largest size. A coupling is the size of eQVzz/h, for the isotope's tabulated quadrupole moment Q (Stone, IAEA, INDC(NDS)-0833, 2021). A site's number counts its element's sites in the structure's order.", "Spin–orbit coupling is left out, which can move the gradients at and beside W and Te. In our tests it moved some heavy elements' by next to nothing, and Bi's in Bi₂Se₃ by over half.", "We haven't compared a gradient at W with measurement, so the known error doesn't cover it.", "The remaining notes are on the crystal's structure and ground state.", "In a wide-gap oxide of Ti, V, Nb, Ta, Mo or W, the gap in r²SCAN+rVV10 is typically 0 to 15% below the measured edge of absorption, by our tests."], "caution": "The crystal's structure or ground state is in some doubt; see the notes after the results.", "structure": {"cell": {"a": 5.171, "c": 16.137}, "sites": [["Mg", "3a", 0, 0, 0], ["W", "3a", 0, 0, 0.3065], ["Te", "3a", 0, 0, 0.7838], ["O", "9b", 0.003, 0.3542, 0.0609], ["O", "9b", 0.05, 0.7098, 0.9253]], "relaxed_in": "r²SCAN+rVV10", "starting_structure": "a calculated one from the Materials Project"}, "values": {"sites": {"Mg": {"Vzz_1e21_V_per_m2": 0.27, "asymmetry": 0.0, "Vzz_axis": "along c", "isotope": "25Mg", "quadrupole_coupling_size_MHz": 1.29, "highest_NQR_line_MHz": 0.387}, "W": {"Vzz_1e21_V_per_m2": 28.4, "asymmetry": 0.0}, "Te": {"Vzz_1e21_V_per_m2": -40.5, "asymmetry": 0.0}, "O1": {"Vzz_1e21_V_per_m2": 10.7, "asymmetry": 0.5, "isotope": "17O", "quadrupole_coupling_size_MHz": 6.64, "highest_NQR_line_MHz": 1.91}, "O2": {"Vzz_1e21_V_per_m2": 2.68, "asymmetry": 0.36, "isotope": "17O", "quadrupole_coupling_size_MHz": 1.66, "highest_NQR_line_MHz": 0.486}}}, "ground_state": {"method": "r²SCAN+rVV10", "program": "dft", "energy_above_hull_meV_per_atom": 114, "magnetic_order": "none"}, "notes_on_the_results": {"notes": ["The remaining notes are on the crystal's structure and ground state.", "Learned potentials relaxed some other structures of this formula and put them higher, and DFT didn't calculate them, so one may still be lower."]}, "run_times": {"this_property": ["r²SCAN+rVV10 single point with electric field gradients (9 atoms, 7×7×7 k-mesh): 23 s on 4 vCPUs (AMD EPYC)."]}}